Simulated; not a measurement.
{"formula": "Sc3Co8Zn", "space_group": "R3m", "property": "orbital make-up of the electronic states", "method": {"name": "r²SCAN, with Löwdin's projections of the states", "program": "our DFT code", "known_error": "In our tests on 61 crystals, our DFT code and VASP agreed within 0.05 eV on a centre and 1 point on a share nine times in ten, but another choice of orbitals often changes a share by 10 to 60% of itself, and typically moves a centre by 0.1 eV, or by 0.3 for an early metal's d and 0.7 for a metal's p."}, "notes": ["Our DFT code projects the states on free atoms' orbitals, made orthogonal by Löwdin's method, and our own script averages over energy, so counts and shares are approximate.", "A shell's centre is the mean energy of the middle 80% of its filled states, over all its element's atoms, and its marks are the means around their 10% and 90% points. Its count includes its share of the bonds, so a formally empty shell has one too.", "In our tests against measurement (in arXiv:1505.05245 and arXiv:2007.11150), r²SCAN put the d states of Zn and Cd 1.6 to 3.2 eV too high.", "Energies are from the Fermi level, and states are counted down to −12 eV, or −17 for Sc 3d and Zn 3d. A shell may have gaps between its marks, so its centre is a mean and needn't be a level. Weight in a distant band can pull a mark far out, and the centre too.", "Densities of states are of both spins, and are converged to about 5%, except beside narrow peaks and in dips. Those at the Fermi level are averaged over about 0.1 eV, so beside a steep edge they take in its tail.", "The rest of the states lies in shells that aren't named, such as most elements' outer s, or in no orbital, as between the atoms. Most metals' empty p shells aren't projected on, so their neighbours' counts and shares take in part of that weight.", "The d shell of Sc is wide enough to take in part of the neighbours' states, so its weight in the filled states and at the Fermi level can be too high.", "The remaining notes are on the crystal's structure and ground state.", "r²SCAN can give a metal moments that are too large, or that the real one lacks, and can choose the wrong order."], "values": {"filled_shells": {"Sc 3d": {"electrons_per_atom": 2.0, "centre_eV": -2.31, "lower_mark_eV": -4.7, "upper_mark_eV": -0.5}, "Co 3d": {"electrons_per_atom": 7.8, "centre_eV": -2.65, "lower_mark_eV": -4.3, "upper_mark_eV": -1.0}, "Zn 3d": {"electrons_per_atom": 10.0, "centre_eV": -7.38, "lower_mark_eV": -7.4, "upper_mark_eV": -7.2}}, "states_at_the_fermi_level_per_eV_per_atom": 0.95, "mean_states_per_eV_per_atom_in_ranges_from_the_fermi_level": {"−1.5 to 0 eV": 0.83, "−0.3 to 0 eV": 0.86, "0 to 0.3 eV": 0.97, "0 to 1.5 eV": 0.96}, "shares_at_the_fermi_level_percent": {"Co 3d": 75, "Sc 3d": 12, "the rest": 13}, "states_at_the_fermi_level_per_eV_per_atom_of_its_element": {"Sc 3d": 0.46, "Co 3d": 1.07, "Zn 3d": 0.011}}, "structure": {"cell": {"a": 4.841, "c": 23.645}, "sites": [["Sc", "3a", 0, 0, 0], ["Sc", "3a", 0, 0, 0.1287], ["Sc", "3a", 0, 0, 0.5094], ["Co", "3a", 0, 0, 0.3148], ["Co", "3a", 0, 0, 0.8162], ["Co", "9b", 0.1671, 0.8329, 0.3981], ["Co", "9b", 0.1642, 0.8358, 0.9004], ["Zn", "3a", 0, 0, 0.6308]], "relaxed_in": "r²SCAN", "starting_structure": "a calculated one from the Open Quantum Materials Database"}, "ground_state": {"method": "r²SCAN", "program": "our DFT code", "energy_above_hull_meV_per_atom": 0, "magnetic_order": "ferromagnetic"}, "notes_on_the_results": {"notes": ["Within 1.5 eV of the Fermi level the density of states, per eV and atom and averaged over about 0.1 eV, is highest (1.30) at +0.70 eV. Within 1.5 eV of the Fermi level it is lowest (0.51) at −0.45 eV."]}, "run_times": {"this_property": ["Our DFT code, r²SCAN single point with density of states (12 atoms, 9×9×9 k-mesh, 16×16×16 k-mesh for the density of states, spin-polarised): 2.6 min on 16 vCPUs (AMD EPYC)."]}}